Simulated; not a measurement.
{"formula": "Mg2(BO3)F", "space_group": "Pnma", "property": "dielectric response", "method": {"name": "r²SCAN perturbation theory, at 0 K", "program": "dft", "known_error": "In our tests against measurements, in r²SCAN, electronic permittivities of main-group and closed-shell compounds were typically 4% too high (65 crystals), and static ones under 20 were 4% off (85, mostly measured at room temperature)."}, "notes": ["The indices and the reflectance, at normal incidence, hold well below the gap and above the vibrations, and the polarisability is by Clausius and Mossotti's relation. A single permittivity is a mean over directions, and the single index and the reflectance follow from the mean electronic permittivity. The principal indices are listed lowest first, and the birefringence is their spread.", "Tensors have x along a and y in the plane of a and b, and a Born tensor is that of the atom at its site's listed position, with a row for each direction of the field. An element's sites are numbered in the structure's order.", "The listed frequencies are harmonic, at Γ and transverse, with each degenerate set given once. Stability away from Γ wasn't calculated.", "The remaining notes are on the crystal's structure and ground state.", "The gap in r²SCAN is typically 20 to 30% too narrow, by our tests."], "values": {"static_permittivity": 7.16, "electronic_permittivity": 2.53, "ionic_permittivity": 4.63, "refractive_index": 1.59, "principal_refractive_indices": [1.556, 1.606, 1.613], "birefringence": 0.057, "reflectance_below_the_gap": 0.052, "electronic_polarisability_Å3_per_formula_unit": 5.48, "static_permittivity_tensor": [[6.54, 0, 0], [0, 5.86, 0], [0, 0, 9.08]], "electronic_permittivity_tensor": [[2.58, 0, 0], [0, 2.42, 0], [0, 0, 2.6]], "born_charges_e": [{"site": "Mg1", "mean": 2.11, "tensor": [[2.2, 0, 0.08], [0, 2.09, 0], [0.06, 0, 2.04]]}, {"site": "Mg2", "mean": 2.08, "tensor": [[2.06, 0, -0.02], [0, 2.05, 0], [-0.07, 0, 2.14]]}, {"site": "B", "mean": 1.99, "tensor": [[2.56, 0, -0.03], [0, 0.78, 0], [0.01, 0, 2.62]]}, {"site": "O1", "mean": -1.65, "tensor": [[-2.35, 0, -0.11], [0, -1.29, 0], [-0.09, 0, -1.3]]}, {"site": "O2", "mean": -1.69, "tensor": [[-1.55, 0, -0.36], [0, -1.29, 0], [-0.42, 0, -2.23]]}, {"site": "O3", "mean": -1.7, "tensor": [[-1.72, 0, 0.52], [0, -1.29, 0], [0.52, 0, -2.08]]}, {"site": "F", "mean": -1.14, "tensor": [[-1.2, 0, -0.02], [0, -1.04, 0], [0.02, 0, -1.18]]}], "infrared_active_frequencies_cm-1": [165, 171, 189, 203, 208, 234, 259, 261, 275, 306, 309, 357, 358, 369, 382, 398, 406, 419, 423, 454, 497, 617, 633, 661, 663, 734, 971, 973, 1226, 1295, 1390, 1433], "permittivity_that_each_adds": [0.24, 0.06, 0.04, 0.01, 0.49, 0.07, 0.56, 0.01, 0.27, 0.04, 0.1, 0.03, 0.48, 0.01, 0.49, 0.53, 0.22, 0.34, 0.15, 0.0, 0.02, 0.0, 0.0, 0.0, 0.0, 0.12, 0.01, 0.0, 0.17, 0.1, 0.05, 0.0], "other_optical_frequencies_cm-1": [100, 111, 119, 136, 136, 151, 161, 186, 202, 208, 242, 245, 255, 268, 274, 276, 301, 304, 306, 308, 312, 333, 346, 357, 382, 389, 389, 406, 413, 418, 424, 424, 427, 428, 468, 495, 630, 648, 657, 666, 733, 734, 734, 974, 981, 1222, 1336, 1370, 1416], "highest_polar_longitudinal_frequency_cm-1": 1466}, "structure": {"cell": {"a": 9.328, "b": 3.091, "c": 9.41}, "sites": [["Mg", "4c", 0.1017, 0.25, 0.1813], ["Mg", "4c", 0.1345, 0.25, 0.57], ["B", "4c", 0.173, 0.25, 0.87], ["O", "4c", 0.0285, 0.25, 0.8571], ["O", "4c", 0.2387, 0.25, 0.0025], ["O", "4c", 0.2569, 0.25, 0.7483], ["F", "4c", 0.0081, 0.25, 0.39]], "relaxed_in": "r²SCAN", "starting_structure": "a measured one from the Crystallography Open Database"}, "ground_state": {"method": "r²SCAN", "program": "dft", "energy_above_hull_meV_per_atom": 4, "magnetic_order": "none"}, "notes_on_the_results": {"notes": ["Of the 4.63 that the ions add to the mean permittivity, 0.56 comes from the vibration at 259 cm⁻¹ (kinetic energy 49% Mg and 48% F), 0.53 from that at 398 cm⁻¹ (49% Mg, 38% O and 12% F) and 0.49 from that at 208 cm⁻¹ (59% O, 22% Mg and 12% F). The lowest vibration that adds 0.1 or more is at 165 cm⁻¹ (43% O, 36% Mg and 19% F), and adds 0.24. The polar vibrations' mean frequency, weighted by what each adds and taken over inverse squares, is 293 cm⁻¹.", "The lowest optical vibration's kinetic energy is 55% O and 43% Mg, and the highest one's 69% B and 30% O.", "The structure's symmetry forbids piezoelectricity."]}, "run_times": {"this_property": ["r²SCAN DFPT Γ-point phonons, permittivity and Born charges with their ground state (28 atoms, 32 k-points, 32-point k-mesh for the density and further k-points of its own for the field's response): 67 s on 16 vCPUs (AMD EPYC)."]}}